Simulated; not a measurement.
{"formula": "Ca2Au3ZnSn4", "space_group": "P-4m2", "property": "plasma frequency and Fermi velocity", "method": {"name": "r²SCAN", "program": "The DFT code and BoltzTraP2 26.3.1", "known_error": "In our tests on 28 metals, its plasma frequencies missed the measured ones by 13% in the median and were mostly too high, most of all in the magnets Fe and FeSn, at 1.7 and 2.6 times the measured."}, "notes": ["BoltzTraP2 interpolated the bands from 576 irreducible k-points. The sums over the Fermi surface are at 300 K, without spin–orbit coupling. The plasma frequency is Drude's, unscreened. All electrons are taken to have one mean free path λ, which isn't calculated. Correlations that make electrons heavier are left out.", "The remaining notes are on the crystal's structure and ground state.", "r²SCAN puts grey tin, the reference for Sn, about 0.1 eV per atom too far below white tin, the metal (against the real difference in Mehl et al., arXiv:2010.07168). So a metal's formation energy can be about 0.1 eV too high for each Sn atom, as our fit to measured intermetallics also finds, with a wide scatter. That changes its energy above the hull only where elemental Sn is a competing phase."], "structure": {"cell": {"a": 4.434, "c": 12.031}, "sites": [["Ca", "2g", 0, 0.5, 0.2417], ["Au", "1a", 0, 0, 0], ["Au", "2g", 0, 0.5, 0.647], ["Zn", "1b", 0.5, 0.5, 0], ["Sn", "1c", 0.5, 0.5, 0.5], ["Sn", "1d", 0, 0, 0.5], ["Sn", "2g", 0, 0.5, 0.8664]], "relaxed_in": "r²SCAN", "starting_structure": "a calculated one from the Alexandria database"}, "values": {"plasma_frequency_eV": 4.36, "rms_fermi_velocity_1e5_m_per_s": 7.75, "resistivity_times_mean_free_path_1e-16_ohm_m2": 21.5, "lowest_plasma_frequency_eV": 2.96, "highest_plasma_frequency_eV": 4.91, "resistivity_times_mean_free_path_along_best_axis_1e-16_ohm_m2": 17.6, "resistivity_times_mean_free_path_along_worst_axis_1e-16_ohm_m2": 38.9}, "ground_state": {"method": "r²SCAN", "program": "dft", "energy_above_hull_meV_per_atom": 55, "magnetic_order": "none"}, "notes_on_the_results": {"notes": ["The plasma frequency is 4.91 eV in the ab plane and 2.96 along c, with a root mean square of 4.36. On their own k-mesh, these sums have 0.29 states per eV and atom at the Fermi level.", "The resistivity times λ is 17.6 × 10⁻¹⁶ Ω m² in the ab plane and 38.9 along c, with a harmonic mean of 21.5."]}, "run_times": {"this_property": ["r²SCAN single point with band energies (10 atoms, 196 k-points, bands at 45 k-points): 61 s on 4 vCPUs (Intel Xeon).", "r²SCAN single point with band energies, 6 runs (10 atoms, 196 k-points): from 9 s (bands at 98 k-points) to 93 s (bands at 320 k-points) on 16 vCPUs, summing to 4.4 min.", "BoltzTraP2, band interpolation and Boltzmann transport, 4 runs (10 atoms, 6 bands): from 5 s (45 irreducible k-points) to 7 s (576 irreducible k-points) on 4 vCPUs (AMD EPYC), summing to 23 s.", "Together these used 75 vCPU-minutes."]}}